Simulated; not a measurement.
{"formula": "Ba3CaIr2O9", "space_group": "C2/c", "property": "pair of antisites", "of": {"defect": "Ba and Ca on each other's sites", "charge": 0}, "method": {"name": "r²SCAN supercell, relaxed in a fixed cell", "program": "dft", "known_error": "It wasn't checked against measurement; in our tests larger cells changed it by up to 0.52 eV, and may change it by more where the two atoms aren't neighbours or leave their sites."}, "notes": ["Two nearby atoms of unlike elements, from among Ba, Ca and Ir, were exchanged in an antiferromagnetic supercell of 120 atoms that repeats every 11.8 Å, and all atoms were relaxed in the fixed cell.", "An element's sites are numbered in the order in which the structure lists them.", "The values leave out spin–orbit coupling.", "The remaining notes are on the crystal's structure and ground state.", "The crystal's structure is within 0.1 Å of space group P6_3/mmc.", "Without a U, r²SCAN can turn an insulating oxide or halide with moments into a metal.", "The magnetic orders were compared without spin–orbit coupling, which is strong on Ir, and can change which is lowest.", "r²SCAN can give a metal moments that are too large, or that the real one lacks, and can choose the wrong order."], "caution": "The crystal's structure or ground state is in some doubt; see the notes after the results.", "values": {"energy_to_exchange_two_nearby_atoms_eV": 3.38}, "structure": {"cell": {"a": 5.895, "b": 10.217, "c": 14.572, "beta": 90.3}, "sites": [["Ba", "4e", 0, -0.0001, 0.25], ["Ba", "8f", 0.001, 0.3333, 0.5863], ["Ca", "4a", 0, 0, 0], ["Ir", "8f", 0.0022, 0.3332, 0.1638], ["O", "4e", 0, 0.4886, 0.25], ["O", "8f", 0.0041, 0.1795, 0.0882], ["O", "8f", 0.2268, 0.4103, 0.4131], ["O", "8f", 0.2334, 0.2554, 0.2515], ["O", "8f", 0.2354, 0.4104, 0.09]], "relaxed_in": "r²SCAN", "starting_structure": "a calculated one from the Materials Project"}, "ground_state": {"method": "r²SCAN", "program": "dft", "energy_above_hull_meV_per_atom": 8, "magnetic_order": "antiferromagnetic"}, "notes_on_the_results": {"notes": ["The cheapest pair is Ba1–Ca (3.64 Å), whose exchange takes 3.38 eV.", "The mean distance to the atoms that were nearest to each site goes from 2.97 to 2.97 Å with Ca on Ba1's site (12 O, which end at 2.33 to 3.67 Å) and from 2.24 to 2.45 Å with Ba on Ca's site (6 O). Those atoms are each site's nearest before the swap, and needn't be so afterwards. The distances that shorten by 0.4 Å or more, to under 3.6 Å, are 2 Ca–O from 2.91 to 2.37 Å, 2 Ca–O from 2.96 to 2.47 Å, 1 Ir–O from 3.94 to 3.44 Å, 1 O–O from 4.20 to 3.43 Å and 1 O–O from 4.14 to 3.53 Å. One O atom moves by 1.1 Å.", "It has a net moment of 0.30 μB.", "One Ba lies 8.4 Å away, about as far as the supercell reaches, yet its bond to one O, which is 6.2 Å from the defect, goes from 2.99 to 2.89 Å. So the distortion may be that of the defect and its copies together, and a lone one's may differ. A learned potential (PET-OMat) gave DFT its first guesses, and found no other low minimum by pushing the atoms around this pair, leaving aside any in which it goes back. Also relaxed: another Ba1–Ca (3.64 Å), at the same energy; Ba2–Ca (3.63 Å) from a pushed guess, 0.24 eV higher; another Ba2–Ca (3.63 Å) from a pushed guess, 0.27 eV higher; Ba2–Ca (3.63 Å) from its first guess, 0.29 eV higher; another Ba2–Ca (3.63 Å) from its first guess, 0.29 eV higher; Ba2–Ca (6.96 Å) from its first guess, 0.30 eV higher; another Ba2–Ca (6.96 Å) from its first guess, 0.30 eV higher; Ba2–Ca (6.92 Å), 0.32 eV higher; another Ba2–Ca (6.92 Å), 0.32 eV higher; Ba2–Ca (6.96 Å) from a pushed guess, 0.32 eV higher; another Ba2–Ca (6.96 Å) from a pushed guess, 0.32 eV higher; Ba2–Ca (6.89 Å) from its first guess, 0.33 eV higher; and 3 more. Part of that comparison is only on the relaxation's coarser k-points. The calculation didn't finish for Ca–Ir (4.16 Å) and another Ca–Ir (4.16 Å), which might be lower. Further pairs were relaxed only with that potential, which puts Ca–Ir (6.00 Å), another Ca–Ir (6.00 Å), Ca–Ir (5.97 Å) and 19 more higher, though it can misrank them.", "The remaining notes are on the crystal's structure and ground state.", "Another structure of this formula, one from the Materials Project in space group P-3m1, lies 5 meV per atom below the crystal.", "In its magnetic order, a distortion strains the crystal by up to 0.5% and shifts atoms by up to 0.06 Å, which is averaged out in the structure that is given.", "Spin–orbit coupling takes the ground state's density of states at the Fermi level from 0.22 to 0.52 per eV per atom. So large a change may come from a sharp peak, and is then unreliable.", "By the formula's charges, its Ir has four 5d electrons, and in an octahedron spin–orbit coupling usually leaves such an ion with no moment (J = 0). So the real crystal may well have no moments on Ir, and no order of them. In our tests K₂OsBr₆ and Ba₂YIrO₆ kept their moments even with the coupling, though both are really non-magnetic (Warzanowski et al., doi:10.1103/PhysRevB.108.125120, 2023; and Hammerath et al., arXiv:1707.06027, 2017)."]}, "run_times": {"this_property": ["Choice of a supercell: 1 s on 16 vCPUs (AMD EPYC).", "The learned potential PET-OMat, relaxations of a supercell with an antisite pair (120 atoms, 34 defect positions): 7.8 min on 16 vCPUs (AMD EPYC).", "r²SCAN relaxation in a fixed cell, 20 runs (120 atoms, 12 k-points, spin-polarised): from 5.0 min (7 steps) to 7.8 min (8 steps) on 16 vCPUs (AMD EPYC), summing to 2.1 h.", "r²SCAN relaxation in a fixed cell, with its SCF unconverged, 4 runs (120 atoms, 12 k-points, spin-polarised): 50 min to 1.7 h each on 16 vCPUs (AMD EPYC), summing to 5.1 h.", "r²SCAN relaxation in a fixed cell, out of memory, 2 runs (120 atoms, 12 k-points, spin-polarised): 6 s each on 32 vCPUs (AMD EPYC).", "r²SCAN single point, 2 runs (60 atoms, spin-polarised): 42 s (24 k-points) and 3.4 min (180 k-points) on 16 vCPUs (AMD EPYC).", "r²SCAN single point, 2 runs (120 atoms, 90 k-points, spin-polarised): 14 to 16 min each on 32 vCPUs (Intel Xeon).", "Together these used 133 vCPU-hours.", "Its runs, timed or not, include those on the perfect crystal."]}}